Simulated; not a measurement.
{"formula": "Mn2ZrAl", "space_group": "Fm-3m", "property": "orbital make-up of the electronic states", "method": {"name": "r²SCAN, with Löwdin's projections of the states", "program": "our DFT code", "known_error": "In our tests on 61 crystals, our DFT code and VASP agreed within 0.05 eV on a centre and 1 point on a share nine times in ten, but another choice of orbitals often changes a share by 10 to 60% of itself, and typically moves a centre by 0.1 eV, or by 0.3 for an early metal's d and 0.7 for a metal's p."}, "notes": ["Our DFT code projects the states on free atoms' orbitals, made orthogonal by Löwdin's method, and our own script averages over energy, so counts and shares are approximate.", "A shell's centre is the mean energy of the middle 80% of its filled states, over all its element's atoms, and its marks are the means around their 10% and 90% points. Its count includes its share of the bonds, so a formally empty shell has one too.", "Energies are from the Fermi level, and states are counted down to −12 eV, or −17 for Zr 4d and Al 3p. A shell may have gaps between its marks, so its centre is a mean and needn't be a level. Weight in a distant band can pull a mark far out, and the centre too.", "Densities of states are of both spins, and are converged to about 5%, except beside narrow peaks and in dips. Those at the Fermi level are averaged over about 0.1 eV, so beside a steep edge they take in its tail.", "The rest of the states lies in shells that aren't named, such as most elements' outer s, or in no orbital, as between the atoms. Most metals' empty p shells aren't projected on, so their neighbours' counts and shares take in part of that weight.", "The remaining notes are on the crystal's structure and ground state.", "r²SCAN can give a metal moments that are too large, or that the real one lacks, and can choose the wrong order.", "r²SCAN's large moments on Mn made several metals' volumes over 5% too large in our tests."], "values": {"filled_shells": {"Mn 3d": {"electrons_per_atom": 5.7, "centre_eV": -2.46, "lower_mark_eV": -3.8, "upper_mark_eV": -0.6}, "Zr 4d": {"electrons_per_atom": 3.4, "centre_eV": -1.91, "lower_mark_eV": -4.6, "upper_mark_eV": -0.3}, "Al 3p": {"electrons_per_atom": 2.7, "centre_eV": -2.74, "lower_mark_eV": -4.8, "upper_mark_eV": -0.6}}, "states_at_the_fermi_level_per_eV_per_atom": 0.76, "mean_states_per_eV_per_atom_in_ranges_from_the_fermi_level": {"−1.5 to 0 eV": 0.88, "−0.3 to 0 eV": 0.8, "0 to 0.3 eV": 0.76, "0 to 1.5 eV": 0.7}, "shares_at_the_fermi_level_percent": {"Mn 3d": 50, "Zr 4d": 28, "Al 3p": 12, "the rest": 10}, "states_at_the_fermi_level_per_eV_per_atom_of_its_element": {"Mn 3d": 0.76, "Zr 4d": 0.85, "Al 3p": 0.36}}, "structure": {"cell": {"a": 6.365}, "sites": [["Mn", "8c", 0.25, 0.25, 0.25], ["Zr", "4a", 0, 0, 0], ["Al", "4b", 0.5, 0.5, 0.5]], "relaxed_in": "r²SCAN", "starting_structure": "a calculated one from the Open Quantum Materials Database"}, "ground_state": {"method": "r²SCAN", "program": "our DFT code", "energy_above_hull_meV_per_atom": 114, "magnetic_order": "ferrimagnetic"}, "notes_on_the_results": {"notes": ["Within 1.5 eV of the Fermi level the density of states, per eV and atom and averaged over about 0.1 eV, is highest (1.21) at −0.60 eV. It stays above half of that from −1.28 to +0.53 eV. Within 1.5 eV of the Fermi level it is lowest (0.32) at the lower end of that range."]}, "run_times": {"this_property": ["Our DFT code, r²SCAN single point with density of states (4 atoms, 10×10×10 k-mesh, 18×18×18 k-mesh for the density of states, spin-polarised): 23 s on 4 vCPUs (Intel Xeon)."]}}